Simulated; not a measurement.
{"formula": "Ca3Bi2", "space_group": "P-3m1", "property": "band gap", "method": {"name": "HSE06, without phonons or spin–orbit coupling, but for the values that name the coupling", "program": "dft", "known_error": "In our tests on 56 compounds of Tl, Pb or Bi, HSE06 without spin–orbit coupling missed the measured gap by 0.5 eV on average, and was usually too wide."}, "notes": ["The change that spin–orbit coupling makes to the gap is from HSE06 made self-consistent with it.", "In our tests on 16 gaps under 4 eV, HSE06 with the coupling was 0.2 eV narrower than measured on average, and it can be 1 eV narrower in an ionic crystal."], "caution": "Some of these results are doubtful; see the notes after them.", "values": {"band_gap_eV": 1.01, "gap_type": "direct", "valence_top_at": "Γ", "conduction_bottom_at": "Γ", "least_direct_gap_eV": 1.01, "band_gap_with_spin_orbit_eV": 0.75, "least_direct_gap_with_spin_orbit_eV": 0.75}, "structure": {"cell": {"a": 5.206, "c": 7.456}, "sites": [["Ca", "1a", 0, 0, 0], ["Ca", "2d", "1/3", "2/3", 0.3376], ["Bi", "2d", "1/3", "2/3", 0.7802]], "relaxed_in": "r²SCAN+rVV10", "starting_structure": "a calculated one from the Open Quantum Materials Database"}, "ground_state": {"method": "r²SCAN+rVV10", "program": "dft", "energy_above_hull_meV_per_atom": 27, "band_gap_eV": 1.02, "band_gap_with_spin_orbit_eV": 0.78, "magnetic_order": "none"}, "notes_on_the_results": {"notes": ["In so narrow a gap the coupling may have inverted the bands, which this calculation doesn't check.", "The remaining notes are on the crystal's structure and ground state.", "The crystal lies 27 meV per atom above another structure of this formula, one from our own calculations in space group Pnma."]}, "run_times": {"this_property": ["HSE06 single point with band energies (5 atoms, 100 k-points, bands at 2 k-points): 23 s on 16 vCPUs (AMD EPYC).", "HSE06 single point (5 atoms, 36 k-points): 7 s on 16 vCPUs (AMD EPYC).", "HSE06+SOC single point (5 atoms, 36 k-points): 27 s on 16 vCPUs (AMD EPYC).", "Together these used 15 vCPU-minutes."]}}